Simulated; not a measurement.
{"formula": "LaNi2Al3", "space_group": "Cmcm", "property": "optical response and colour of a metal", "method": {"name": "r²SCAN", "program": "dft", "known_error": "In our tests on 21 metals, its reflectance near 633 nm missed the measured one by 4 percentage points in the median, but by 19 to 28 in copper, TiN and AuAl₂, and in an earlier test by 38 in VN."}, "notes": ["The spectrum is that of independent particles, without local fields or spin–orbit coupling. The free electrons' damping isn't calculated, but taken as 0.1 eV. The transitions between bands are smeared by 0.1 eV, and their lifetimes, which would smooth peaks and dips, are left out.", "A reflectance is a flat surface's at normal incidence, and the colour is that of its mirror reflection in daylight. They and ε are means over polarisations. The film is free-standing and has that mean ε, and the sunlight is AM1.5G. The sphere is far smaller than the wavelength, and a value for a range is a mean over photon energy. The dip is the lowest clear local minimum from 390 to 750 nm, and its place is only rough.", "r²SCAN misplaces the f levels of La, so the transitions from or to them are unreliable.", "The lowest plasmon is taken as the first energy at which ε₁ rises through zero with an ε₂ under 2, or under 5 if that zero is sharp. The strongest peak of energy loss can lie far higher. Over 8 eV ε₁ often grazes zero, so the plasmon can be many eV wide, and another zero could have counted. Its energy hasn't been tested against measurement."], "caution": "The crystal's structure or ground state is in some doubt; see the notes after the results.", "values": {"unscreened_plasma_energy_of_free_electrons_eV": 3.34, "least_unscreened_plasma_energy_over_polarisations_eV": 3.01, "polarisation_of_plasmon_and_onset": "along a", "lowest_plasmon_eV": 14.57, "interband_onset_eV": null, "reflectance_percent": {"450 nm": 50, "550 nm": 54, "633 nm": 48, "650 nm": 48}, "permittivity_at_633_nm": {"ε1": 5.6, "ε2": 17}, "dip_in_reflectance": {"wavelength_nm": 650, "reflectance_percent": 48}, "interband_ε2": {"0.5 eV": 57, "0.75 eV": 45, "1 eV": 29, "1.25 eV": 26, "1.5 eV": 20, "2 eV": 18, "3 eV": 12, "5 eV": 9.8}, "colour_CIELAB": {"L*": 78, "a*": -5, "b*": 3, "C*": 6}, "sunlight_absorbed_by_an_opaque_piece_percent": 45, "daylight_through_a_10_nm_film_percent": 22, "width_of_hyperbolic_range_eV": 0.0, "absorption_of_a_small_sphere_in_water_um2_per_um3": {"400 to 700 nm": 16, "700 to 1350 nm": 6.0}, "mean_interband_ε2_from_800_to_2500_nm": 34}, "structure": {"cell": {"a": 10.204, "b": 7.768, "c": 5.098}, "sites": [["La", "4c", 0, 0.1498, 0.25], ["Ni", "8e", 0.3012, 0, 0], ["Al", "4c", 0, 0.5619, 0.25], ["Al", "8g", 0.1991, 0.7772, 0.25]], "relaxed_in": "r²SCAN", "starting_structure": "a measured one from the Crystallography Open Database"}, "ground_state": {"method": "r²SCAN", "program": "dft", "energy_above_hull_meV_per_atom": 0, "magnetic_order": "none"}, "notes_on_the_results": {"notes": ["The free electrons' plasma energy is 3.34 eV (3.8 along a, 3.2 along b and 3.0 along c). The plasmon is given for light polarised along a, where the crystal conducts best. That polarisation's ε₁ first rises through zero at 2.07 eV, but with an ε₂ of 17 that is too damped to count as a plasmon. The lowest zero that is sharp, or has little loss, is the plasmon at 14.57 eV.", "Up to 8 eV, the mean ε₂ of the transitions between bands has a local peak of 22 at 2.2 eV. For light polarised along a, the ε₂ of the transitions between bands is already over 1 at 0.3 eV, the lowest energy that is looked at, so no onset is given. A clear window, in which it stays under 1 just above the plasmon, is looked for only where the plasmon lies under 5 eV.", "At 633 nm, by axis, ε is −0.20 + 17i along a, 5.8 + 17i along b and 11 + 18i along c. Depending on the polarisation, it reflects 52% along a, 46% along b and 47% along c, a contrast of 5 points by the unrounded values.", "The absorption of a small sphere of it in water has no strong, clear peak between 0.5 and 5 eV, but rises to 54 μm² per μm³ by 5 eV. The sphere's plasmon needs ε₁ near −3.5 and a small ε₂.", "From 0.64 eV to 2.06 eV, ε₁ is negative for one polarisation and positive for another, and that is the widest of several such stretches. But to count as hyperbolic it has to be larger in size than ε₂ in both, and no such range is 0.05 eV wide. Within that stretch it comes nearest at 1.55 eV, where ε is −0.96 + 22i along a, −6.7 + 19i along b and 6.4 + 18i along c.", "The remaining notes are on the crystal's structure and ground state.", "Learned potentials relaxed some other structures of this formula and put them higher, and DFT didn't calculate them, so one may still be lower."]}, "run_times": {"this_property": ["r²SCAN single point with independent-particle optics (12 atoms, 288 k-points, 105 empty bands): 34 min on 4 vCPUs (AMD EPYC)."]}}